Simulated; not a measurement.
{"formula": "FeCo", "space_group": "Fd-3m", "property": "magnetocrystalline anisotropy and orbital moments", "method": {"name": "r²SCAN with spin–orbit coupling, by second variation with a local stand-in for r²SCAN's exchange–correlation kernel in the spins' response", "program": "dft", "known_error": "We haven't tested its orbital moments against measurements."}, "notes": ["Orbital moments are means over a site's atoms, within atomic spheres, in second variation, and positive where parallel to the atom's spin.", "The finest k-mesh has 729 points, with 39 empty bands and a smearing of 0.1 eV.", "The remaining notes are on the crystal's structure and ground state.", "r²SCAN puts the magnetic metals Cr, Fe and Co too low in energy beside many of their compounds, so one that has been made can seem unstable, most of all where that element is among its competing phases.", "r²SCAN can give a metal moments that are too large, or that the real one lacks, and can choose the wrong order."], "values": {"anisotropy_constant_MJ_per_m3": null, "spin_magnetisation_T": 2.4, "orbital_moments_μB": {"spins along a": {"Fe": 0.043, "Co": 0.075}}}, "measured": ["Measured on FeCo (phase not stated): saturation magnetisation 2.4 T (approximate value, 50% Co).", "Measured on FeCo (bcc, Im-3m): saturation magnetisation 2.45 T (300 K).", "Measured on FeCo (phase not stated): saturation magnetisation 2.45 T (Permendur, nominal 50% Co)."], "structure": {"origin_choice": 2, "cell": {"a": 5.663}, "sites": [["Fe", "8a", 0.125, 0.125, 0.125], ["Co", "8b", 0.375, 0.375, 0.375]], "relaxed_in": "r²SCAN", "starting_structure": "an ordered model of a disordered alloy, made by putting other elements into a structure from the Materials Project or the Crystallography Open Database and relaxing it with the learned potential PET-OMat"}, "ground_state": {"method": "r²SCAN", "program": "dft", "energy_above_hull_meV_per_atom": 120, "magnetic_order": "ferromagnetic"}, "notes_on_the_results": {"notes": ["Spin–orbit coupling is added to the collinear state by second variation. In r²SCAN the spin moments within atomic spheres are Fe 2.86, Co 2.07 μB.", "The crystal and its order are cubic, so to second order in the coupling no direction is favoured. The fourth-order constant that is left isn't calculated. In a metal it is usually some hundredths of a MJ/m³, but can be much more where an atom has a large orbital moment.", "The remaining notes are on the crystal's structure and ground state.", "The crystal lies 120 meV per atom above another structure of this formula, a measured one (COD 9004229) in space group Pm-3m."]}, "run_times": {"this_property": ["r²SCAN single point with force-theorem magnetic anisotropy (4 atoms, 9×9×9 k-mesh, spin-polarised): 11 s on 4 vCPUs (AMD EPYC)."]}}